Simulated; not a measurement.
{"formula": "LiInSe2", "space_group": "Pna2_1", "property": "point defect", "of": {"defect": "Ni on Li's site"}, "method": {"name": "r²SCAN+rVV10 supercell at one k-point, searched from several starting structures in PBEsol, corrected for its size, and set against HSE06's band edges", "program": "VASP 6.6.1, with our DFT code for the band edges and the permittivity, and pydefect 0.10.1 for the correction", "known_error": "Twenty-nine levels of Ti to Cu, nearly all in tetrahedral semiconductors, were 0.2 eV from measured ones on average, but both in gaps of over 3.5 eV were 0.8 too high; formation energies were 0.5 eV off for Schottky and Frenkel pairs, nearly all in halides, and a like calculation of neutral oxygen vacancies was 0.8 eV off."}, "notes": ["Charges from +3 to −1 were calculated, in a supercell of 48 atoms whose images lie 9.9 Å apart. There, at one mean-value k-point, away from Γ, VASP relaxed 24 defect structures with PBEsol, and then, with r²SCAN+rVV10, the best at each charge that the defect held. A relaxation stops, often at its first step in the second functional, once it is predicted to gain under 4 meV more in the first or 8 meV in the second, and that gain is counted. One that runs out of steps may have up to 50 meV left. The size correction (after Kumagai and Oba) uses a static permittivity of 7.5 to 8.4 by axis.", "The remaining notes are on the crystal's structure and ground state.", "The gap in r²SCAN+rVV10 is typically 20 to 30% too narrow, by our tests."], "caution": "Some of these results are doubtful; see the notes after them.", "structure": {"cell": {"a": 7.22, "b": 8.419, "c": 6.824}, "sites": [["Li", "4a", 0.0872, 0.1233, 0], ["In", "4a", 0.0802, 0.6257, 0.0019], ["Se", "4a", 0.0811, 0.6307, 0.3823], ["Se", "4a", 0.0824, 0.121, 0.3722]], "relaxed_in": "r²SCAN+rVV10", "starting_structure": "a calculated one from the Materials Project"}, "values": {"host_band_gap_eV": 2.66, "stable_charges": [1, 0, -1], "further_charges_may_be_stable": true, "transition_levels": [{"charges": "+1/0", "above_valence_band_eV": 1.44, "below_conduction_band_eV": 1.21}, {"charges": "0/-1", "above_valence_band_eV": 2.62, "below_conduction_band_eV": 0.03}], "formation_energy_with_fermi_level_at_valence_band_top_eV": {"+2": -0.7, "+1": -0.82, "0": 0.63, "-1": 3.25}, "formation_energy_with_fermi_level_in_mid_gap_eV": 0.51, "growth_for_these_energies": {"favours_the_defect": "most", "chemical_potentials_from_elements_at_0_K_eV": {"Ni": 0.0, "Li": -2.03}, "in_equilibrium_with": ["elemental Ni", "solid LiIn₅Se₈ from Alexandria", "solid Ni₃Se₂ from the Materials Project"]}, "unpaired_electrons": {"+1": 2, "0": 1, "-1": 0}, "capture_of_a_carrier": {"charge_before": 0, "captures": "hole", "zero_phonon_line_eV": 1.44, "relaxation_energy_eV": 0.22, "mean_phonon_energy_meV": 22, "huang_rhys_factor": 10.0, "classical_barrier_to_nonradiative_capture_eV": 1.68, "emission_peak_if_radiative_eV": 1.22, "emission_width_at_300_K_eV": 0.26}}, "ground_state": {"method": "r²SCAN+rVV10", "program": "our DFT code", "energy_above_hull_meV_per_atom": 0, "magnetic_order": "none"}, "notes_on_the_results": {"notes": ["Aligned by the mean electrostatic potential, HSE06's valence-band top lies 0.29 eV below r²SCAN+rVV10's, and its conduction-band bottom 0.19 eV above r²SCAN+rVV10's, whose gap is 2.17 eV with the supercell's settings. Unless it is said below, a deep level stays put while those edges move, so its depth changes by that edge's shift.", "At a charge of +1, with two unpaired electrons and 82% of the atoms' spin on one Ni, it has 4 Se at 2.42 Å, where Li had 4 Se at 2.54 Å. At a charge of 0, with one unpaired electron and 91% of the atoms' spin on one Ni, it has 4 Se at 2.38 to 2.41 Å, where Li had 4 Se at 2.54 Å. At a charge of −1, it has 4 Se at 2.30 to 2.33 Å, where Li had 4 Se at 2.54 Å.", "At a charge of 0 the defect can capture a hole from the valence-band top, which frees 1.44 eV. The atoms then move, by 3.0 amu^½ Å in mass-weighted distance, and give 0.22 eV to phonons, so the emission peaks at 1.22 eV. Of that relaxation, 0.11 eV is the correction for the cell's size, mostly for the ions' polarisation beyond it. The motion and its forces are only those within the cell. By the forces that set off that motion, the phonons' mean energy is 22 meV, and so the Huang–Rhys factor is 10.0. That makes the band 0.17 eV wide at half its height in the cold, and 0.26 eV at 300 K. The two states' parabolas cross 1.7 eV up, which is the classical barrier to capture without light. Any error in HSE06's gap passes into these energies. Stiff modes rule the phonons' mean energy, so the Huang–Rhys factor is a lower bound. This isn't the light of a transition within Ni's own d or f shells, which wasn't calculated. In our tests in GaN, this method's emission peaks were 0.15 to 0.9 eV too low.", "Where Ni has a partly filled d or f shell, its levels are less sure, since r²SCAN misplaces such a shell. At a charge of +3 a state with four unpaired electrons lay lowest in PBEsol, but had some of its charge in a band. So the one that was kept, with no unpaired electrons, may be an excited state, and that charge more stable than it seems.", "With the Fermi level at the valence-band top, the formation energy is 0.49 eV at a charge of +3. By these runs that charge is never stable, and in a larger cell the defect may not keep it.", "With the Fermi level less than 0.82 eV above the valence-band top its energy is below zero, so it would form until it had pushed the Fermi level back.", "The level (0/−1) lies inside r²SCAN's own conduction band, and would leave the gap if it moved with that edge to HSE06's. The level (0/−1) lies so near the conduction-band bottom that the charge −1 may not be stable. Only the nearest neighbours are listed, so longer bonds may be left out. HSE06 often makes so wide a gap too narrow, by a few tenths of an eV or, in the widest, by over 2 eV, so levels may lie further from one edge or both than is given, and one just inside the true gap may be missed. The edges' error also passes into the formation energies of charged states, and of those with a shallow or localised carrier.", "Another form of this crystal is 1 meV per atom lower, so this one may be unstable to a distortion that this supercell can't hold."]}, "run_times": {"this_property": ["Our DFT code, r²SCAN single point, 2 runs (16 atoms): 13 s (24 k-points) and 29 s (96 k-points) on 4 vCPUs (Intel Xeon 6975P-C).", "Our DFT code, r²SCAN single point with band energies, 3 runs (16 atoms): from 15 s (24 k-points, bands at 4 k-points) to 53 s (54 k-points, bands at 4 k-points) on 4 vCPUs (Intel Xeon), summing to 2.0 min.", "Our DFT code, HSE06 single point (16 atoms, 36 k-points): 1.8 min on 16 vCPUs (AMD EPYC).", "Our DFT code, r²SCAN DFPT Γ-point phonons, permittivity and Born charges with their ground state (16 atoms, 36 k-points, further k-points of its own for the field's response): 73 s on 16 vCPUs (AMD EPYC).", "pydefect, finite-size charge corrections, 28 runs: 2 to 4 s each on 4 vCPUs, summing to 64 s.", "Its runs, timed or not, include those on the perfect crystal, and any on an element, but not those behind its hull of competing phases."]}}